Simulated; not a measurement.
{"formula": "LaO(NO3)", "space_group": "Pcca", "property": "relaxed structure and formation energy", "method": {"name": "r²SCAN+rVV10", "program": "our DFT code", "known_error": "On layered crystals in our tests, it missed measured formation enthalpies by 0.08 eV per atom and volumes by 1.9% on average. Its competing phases and elements may have used one too. Put on one zero, their energies agreed within 0.13 meV per atom in nine of ten, but about one magnetic run in fifty ended in another state."}, "notes": ["A learned potential took the relaxation's first steps, and DFT finished it. No distortion of lower symmetry was looked for, except any that an order of spins or orbitals brings, so the crystal may be unstable against one.", "The hull is built from a list of measured and predicted phases of these elements, in the same method. Most of those were relaxed by a learned potential and then loosely by DFT, which in a few left the potential's cell as it was.", "A label such as O1 counts that element's sites, in the structure's order.", "The formation energy is relative to double hcp La, N₂ molecules and O₂ molecules.", "The gap in r²SCAN+rVV10 is typically 20 to 30% too narrow, by our tests."], "structure": {"cell": {"a": 5.818, "b": 9.024, "c": 5.817}, "sites": [["La", "4c", 0, 0.1353, 0.25], ["N", "4c", 0, 0.6287, 0.25], ["O", "4c", 0, 0.4954, 0.25], ["O", "4d", 0.25, 0, 0.0107], ["O", "8f", 0.1303, 0.2965, 0.8835]], "relaxed_in": "r²SCAN+rVV10", "before_relaxation": {"source": "a guess, made by putting other elements into another crystal's structure, and relaxing or resizing it with learned potentials", "space_group": "Pcca", "cell": {"a": 5.808, "b": 9.143, "c": 5.813}, "sites": [["La", "4c", 0, 0.1348, 0.25], ["N", "4c", 0, 0.6284, 0.25], ["O", "4c", 0, 0.497, 0.25], ["O", "4d", 0.25, 0, 0.0095], ["O", "8f", 0.131, 0.2981, 0.8828]]}}, "values": {"formation_energy_eV_per_atom": -1.894, "energy_above_hull_meV_per_atom": 0, "cohesive_energy_eV_per_atom": 5.3, "band_gap_eV": 3.34, "gap_is_direct": false, "least_direct_gap_eV": 3.35, "density_g_per_cm3": 4.72, "volume_Å3_per_atom": 12.72, "magnetic_order": "none", "dimensions_of_bonding": 2, "is_polar": false, "nearest_neighbours_Å": {"N–O": 1.2, "La–O": 2.35}, "neighbours": {"La": "8 O at 2.35 to 2.71 Å [1 more O at 3.25 Å]", "N": "3 O (1 at 1.20 and 2 at 1.28 Å)", "O1": "1 N at 1.20 Å", "O2": "4 La (2 at 2.35 and 2 at 2.43 Å)", "O3": "1 N at 1.28 Å and 2 La at 2.69 and 2.71 Å"}, "shortest_distances_of_other_pairs_Å": {"La–La": 3.8}, "lowest_mixture_of_other_formulas": [{"formula": "La(NO3)3", "space_group": "P2_1/c", "share_of_atoms": 0.722, "formation_energy_eV_per_atom": -1.09, "structure_is_by_analogy": true}, {"formula": "La2O3", "space_group": "P-3m1", "share_of_atoms": 0.278, "formation_energy_eV_per_atom": -3.738, "structure_is_from": "the Materials Project"}], "energy_above_that_mixture_meV_per_atom": -69}, "notes_on_the_results": {"notes": ["Through its 8 O, La shares edges with 8 La, and corners with 4 N. Through its 3 O, N shares corners with 4 La.", "The strongest bonds, judged by their lengths, form layers, and the shortest contact between those is O–O at 2.89 Å. The longer bonds between the layers, of which the shortest is La–O at 3.25 Å, would make it count as three-dimensional if all were about 0.1 Å shorter, so calling it layered says little about how firmly the layers hold.", "Only estimates put some other structures of this formula higher, so one may still be lower. They rest partly on a stored DFT result in VASP's r²SCAN+rVV10, shifted by a fit to the scale of our DFT code's r²SCAN+rVV10, and partly on a structure that a learned potential relaxed, and DFT didn't. The nearest are in space groups Pmmn and Pnma, and are estimated to lie about 40 and 190 meV per atom higher.", "The relaxed crystal is itself among the listed phases, one built by analogy with a form of YNO₄.", "No moments survive from a start with parallel spins.", "The band gap is indirect, from a point near k = (0, 0.5, 0.13) to a point near k = (0.3, 0, 0). The least direct gap lies at the zone-boundary point k = (0, 0.5, 0). Here k is in the reciprocal axes of the conventional cell."]}, "run_times": {"relaxation_and_ground_state": ["The learned potential PET-MAD, first guess at the structure, which DFT may not use (24 atoms): 21 s on 4 vCPUs (AMD EPYC).", "Our DFT code, r²SCAN+rVV10 single point (24 atoms, 36 k-points, spin-polarised): 19 s on 4 vCPUs (AMD EPYC).", "Our DFT code, r²SCAN+rVV10 relaxation, 2 runs (24 atoms): 12 s (150 k-points, 2 steps) and 13 s (36 k-points, 8 steps) on 16 vCPUs (AMD EPYC).", "Our DFT code, r²SCAN+rVV10 single point with band energies, 2 runs (24 atoms, 36 k-points): 6 s (bands at 18 k-points) and 11 s (bands at 74 k-points) on 16 vCPUs (AMD EPYC).", "Together these used 14 vCPU-minutes."]}}